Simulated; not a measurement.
{"formula": "Mg2Ag3Ga3", "space_group": "Pmmm", "property": "orbital make-up of the electronic states", "method": {"name": "r²SCAN, with Löwdin's projections of the states", "program": "our DFT code", "known_error": "In our tests on 61 crystals, our DFT code and VASP agreed within 0.05 eV on a centre and 1 point on a share nine times in ten, but another choice of orbitals often changes a share by 10 to 60% of itself, and typically moves a centre by 0.1 eV, or by 0.3 for an early metal's d and 0.7 for a metal's p."}, "notes": ["Our DFT code projects the states on free atoms' orbitals, made orthogonal by Löwdin's method, and our own script averages over energy, so counts and shares are approximate.", "A shell's centre is the mean energy of the middle 80% of its filled states, over all its element's atoms, and its marks are the means around their 10% and 90% points. Its count includes its share of the bonds, so a formally empty shell has one too.", "Energies are from the Fermi level, and states are counted down to −12 eV, or −17 for Ga 4s and Ga 4p. A shell may have gaps between its marks, so its centre is a mean and needn't be a level. Weight in a distant band can pull a mark far out, and the centre too.", "Densities of states are of both spins, and are converged to about 5%, except beside narrow peaks and in dips. Those at the Fermi level are averaged over about 0.1 eV, so beside a steep edge they take in its tail.", "The rest of the states lies in shells that aren't named, such as most elements' outer s, or in no orbital, as between the atoms. Most metals' empty p shells aren't projected on, so their neighbours' counts and shares take in part of that weight."], "structure": {"cell": {"a": 4.065, "b": 4.182, "c": 8.175}, "sites": [["Mg", "2q", 0, 0, 0.2497], ["Ag", "1b", 0.5, 0, 0], ["Ag", "1d", 0.5, 0, 0.5], ["Ag", "1e", 0, 0.5, 0], ["Ga", "1g", 0, 0.5, 0.5], ["Ga", "2t", 0.5, 0.5, 0.2523]], "relaxed_in": "r²SCAN", "starting_structure": "a calculated one from the Alexandria database"}, "values": {"filled_shells": {"Ag 4d": {"electrons_per_atom": 9.8, "centre_eV": -5.46, "lower_mark_eV": -6.4, "upper_mark_eV": -4.3}, "Ga 4s": {"electrons_per_atom": 1.4, "centre_eV": -6.16, "lower_mark_eV": -9.4, "upper_mark_eV": -1.4}, "Ga 4p": {"electrons_per_atom": 2.7, "centre_eV": -3.41, "lower_mark_eV": -7.4, "upper_mark_eV": -0.6}}, "states_at_the_fermi_level_per_eV_per_atom": 0.29, "mean_states_per_eV_per_atom_in_ranges_from_the_fermi_level": {"−1.5 to 0 eV": 0.3, "−0.3 to 0 eV": 0.32, "0 to 0.3 eV": 0.3, "0 to 1.5 eV": 0.29}, "shares_at_the_fermi_level_percent": {"Ga 4p": 54, "Ga 4s": 13, "Ag 4d": 7, "the rest": 26}, "states_at_the_fermi_level_per_eV_per_atom_of_its_element": {"Ag 4d": 0.056, "Ga 4s": 0.1, "Ga 4p": 0.43}}, "ground_state": {"method": "r²SCAN", "program": "our DFT code", "energy_above_hull_meV_per_atom": 41, "magnetic_order": "none"}, "notes_on_the_results": {"notes": ["Within 1.5 eV of the Fermi level the density of states, per eV and atom and averaged over about 0.1 eV, is highest (0.33) at the lower end of that range. Within 1.5 eV of the Fermi level it is lowest (0.28) at +0.90 eV."]}, "run_times": {"this_property": ["Our DFT code, r²SCAN single point with density of states (8 atoms, 405 k-points, 2,048-point k-mesh for the density of states): 26 s on 16 vCPUs (AMD EPYC)."]}}